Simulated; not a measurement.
{"formula": "Bi25O38", "space_group": "P1", "property": "magnetic ground state among collinear orders", "method": {"name": "r²SCAN", "program": "dft", "known_error": "On insulators without a U in our tests, it told rightly whether a magnet has a net moment or is an antiferromagnet in 124 of 135, missed measured ordered moments by 0.4 μB on average, and gave an order to 9 of 22 that really have none. Its competing phases and elements may have used any of our builds. Put on one zero, their energies agreed within 0.13 meV per atom in nine of ten, but about one magnetic run in fifty ended in another state."}, "notes": ["The moments are spins alone, and a site's is that within a sphere whose radius is about 0.4 of its atom's shortest bond.", "A label such as Bi16 counts that element's sites, in the structure's order.", "The values with spin–orbit coupling rest on a further run, with no atom moved and the spins started along c. All the others leave it out."], "caution": "Some of these results are doubtful; see the notes after them.", "values": {"magnetic_order": "ferromagnetic", "kind_of_order_is_decided_in_this_method": false, "net_moment_μB_per_formula_unit": 1.0, "magnetisation_T": 0.011, "site_moments_μB": {"Bi16": 0.08, "O15": 0.19, "O23": 0.15, "O30": 0.16, "O31": 0.26}, "with_spin_orbit": {"sizes_of_spin_moments_μB": {"O": {"from": 0.0, "to": 0.26}}, "net_spin_moment_μB_per_formula_unit": 1.0}, "without_it_on_the_same_k_points": {"sizes_of_spin_moments_μB": {"O": {"from": 0.0, "to": 0.26}}, "net_spin_moment_μB_per_formula_unit": 1.0}}, "structure": {"cell": {"a": 8.902, "b": 9.011, "c": 14.571, "alpha": 90.74, "beta": 90.1, "gamma": 109.8}, "sites": [["Bi", "1a", 0, 0, 0], ["Bi", "1a", 0.0061, 0.3304, 0.1839], ["Bi", "1a", 0.0591, 0.9629, 0.2664], ["Bi", "1a", 0.0736, 0.6323, 0.568], ["Bi", "1a", 0.1363, 0.1892, 0.67], ["Bi", "1a", 0.1757, 0.547, 0.8138], ["Bi", "1a", 0.2398, 0.7655, 0.0917], ["Bi", "1a", 0.2858, 0.6655, 0.3359], ["Bi", "1a", 0.3276, 0.051, 0.4777], ["Bi", "1a", 0.3306, 0.3842, 0.0107], ["Bi", "1a", 0.3471, 0.0391, 0.8435], ["Bi", "1a", 0.4051, 0.3031, 0.2663], ["Bi", "1a", 0.4878, 0.8325, 0.6549], ["Bi", "1a", 0.5143, 0.5112, 0.4992], ["Bi", "1a", 0.5447, 0.4557, 0.7516], ["Bi", "1a", 0.5759, 0.7869, 0.9202], ["Bi", "1a", 0.5853, 0.1444, 0.0716], ["Bi", "1a", 0.6352, 0.6966, 0.1583], ["Bi", "1a", 0.6456, 0.0324, 0.3164], ["Bi", "1a", 0.7399, 0.2453, 0.5909], ["Bi", "1a", 0.8064, 0.1997, 0.8385], ["Bi", "1a", 0.8376, 0.5518, 0.3335], ["Bi", "1a", 0.8511, 0.5382, 0.993], ["Bi", "1a", 0.8577, 0.9008, 0.5008], ["Bi", "1a", 0.91, 0.7902, 0.7655], ["O", "1a", 0.0134, 0.8365, 0.5868], ["O", "1a", 0.0238, 0.8535, 0.1022], ["O", "1a", 0.0296, 0.3423, 0.7243], ["O", "1a", 0.0615, 0.0253, 0.7761], ["O", "1a", 0.0683, 0.6394, 0.4125], ["O", "1a", 0.0808, 0.0175, 0.4158], ["O", "1a", 0.0861, 0.5551, 0.0357], ["O", "1a", 0.1232, 0.706, 0.7292], ["O", "1a", 0.1472, 0.6999, 0.2279], ["O", "1a", 0.1484, 0.2354, 0.1075], ["O", "1a", 0.2098, 0.4122, 0.2855], ["O", "1a", 0.26, 0.0832, 0.9689], ["O", "1a", 0.3131, 0.7541, 0.5444], ["O", "1a", 0.338, 0.2766, 0.7883], ["O", "1a", 0.3411, 0.7904, 0.9041], ["O", "1a", 0.3798, 0.9574, 0.3559], ["O", "1a", 0.382, 0.5825, 0.7183], ["O", "1a", 0.3986, 0.6015, 0.0966], ["O", "1a", 0.4517, 0.2781, 0.413], ["O", "1a", 0.5119, 0.3484, 0.0886], ["O", "1a", 0.5258, 0.3595, 0.603], ["O", "1a", 0.5327, 0.8428, 0.2269], ["O", "1a", 0.5525, 0.5476, 0.9077], ["O", "1a", 0.5705, 0.5284, 0.2854], ["O", "1a", 0.5758, 0.0382, 0.5413], ["O", "1a", 0.5781, 0.1512, 0.9104], ["O", "1a", 0.6264, 0.206, 0.2311], ["O", "1a", 0.6399, 0.7296, 0.5943], ["O", "1a", 0.6611, 0.2072, 0.7265], ["O", "1a", 0.6992, 0.8901, 0.8006], ["O", "1a", 0.7029, 0.8932, 0.0439], ["O", "1a", 0.7575, 0.5686, 0.4668], ["O", "1a", 0.8179, 0.2875, 0.0458], ["O", "1a", 0.8465, 0.7797, 0.2976], ["O", "1a", 0.8778, 0.4558, 0.8616], ["O", "1a", 0.899, 0.0941, 0.2399], ["O", "1a", 0.8967, 0.0908, 0.5996], ["O", "1a", 0.9534, 0.7849, 0.9105]], "relaxed_in": "r²SCAN", "starting_structure": "a calculated one from the Materials Project"}, "ground_state": {"method": "r²SCAN", "program": "dft", "energy_above_hull_meV_per_atom": 29}, "notes_on_the_results": {"notes": ["The magnetic order is undecided, since the lowest states are too close to rank with confidence. One of them has opposed spins and no net moment, and the values are for another.", "This is the lowest state found from 31 collinear starts. With the full k-points, and relaxed only where that promised a gain, the best other state, in which the share of pairs that are opposed is all of O15–O30 at 6.26 Å, none at 8.31 Å and all of O30–O31 at 11.03 Å, lies within 0.1 meV per magnetic atom of it. The atoms that count as magnetic here are 11% of the O.", "Where a spin is spread over several atoms, as here, the gap in r²SCAN was typically about half of HSE06's in our tests."]}}